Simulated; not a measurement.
{"formula": "Y3Au", "space_group": "Cmcm", "property": "Bader charges", "method": {"name": "r²SCAN, with Bader's analysis of the density", "program": "our DFT code", "known_error": "In our tests on over 100 crystals, our DFT code's and VASP's mean charges of an element differed by 0.01 e in the median, and by about 0.3 e at most, in perchlorates, where our DFT code's match a calculation with all the electrons."}, "notes": ["A Bader charge is not an oxidation state: in a salt it's usually smaller, and in an alloy it also counts how the atoms share the space.", "Our own script averages the atoms' charges, and gives any maximum of the density on a bond between two like atoms of a non-metal or metalloid to those atoms.", "Electrons between the atoms, as in an electride, count as an atom's unless the density has a maximum there.", "The values leave out spin–orbit coupling.", "The remaining notes are on the crystal's structure and ground state.", "r²SCAN can give a metal moments that are too large, or that the real one lacks, and can choose the wrong order."], "structure": {"cell": {"a": 3.763, "b": 12.571, "c": 9.78}, "sites": [["Y", "4c", 0, 0.0697, 0.25], ["Y", "8f", 0, 0.3625, 0.0605], ["Au", "4c", 0, 0.7551, 0.25]], "relaxed_in": "r²SCAN", "starting_structure": "a calculated one from the Alexandria database"}, "values": {"mean_charges_e": {"Y": 0.91, "Au": -2.73}, "mean_basin_volumes_Å3": {"Y": 25.2, "Au": 40.0}}, "ground_state": {"method": "r²SCAN", "program": "our DFT code", "energy_above_hull_meV_per_atom": 44, "magnetic_order": "ferromagnetic"}, "notes_on_the_results": {"notes": ["The remaining notes are on the crystal's structure and ground state.", "Another structure of this formula, one from Alexandria in space group Pnma, lies 20 meV per atom below the crystal."]}, "run_times": {"this_property": ["Our DFT code, r²SCAN single point with Bader charges (8 atoms, 432 k-points, spin-polarised): 59 s on 16 vCPUs (Intel Xeon)."]}}